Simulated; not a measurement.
{"formula": "Rb3AuS2", "space_group": "R-3c", "property": "band gap", "method": {"name": "HSE06, without phonons or spin–orbit coupling, but for the values that name the coupling", "program": "dft", "known_error": "In our tests on 150 semiconductors to which it gave 1 to 4 eV, HSE06 missed the measured gap by 0.3 eV on average, and was up to about 1 eV too narrow in ionic ones."}, "notes": ["The change that spin–orbit coupling makes to the gap is from HSE06 made self-consistent with it.", "In our tests on 16 gaps under 4 eV, HSE06 with the coupling was 0.2 eV narrower than measured on average, and it can be 1 eV narrower in an ionic crystal."], "structure": {"cell": {"a": 8.958, "c": 17.973}, "sites": [["Rb", "18e", 0.2836, 0, 0.25], ["Au", "6b", 0, 0, 0], ["S", "12c", 0, 0, 0.1288]], "relaxed_in": "r²SCAN+rVV10", "starting_structure": "a calculated one from the Open Quantum Materials Database"}, "values": {"band_gap_eV": 3.32, "gap_type": "direct", "valence_top_at": "Γ", "conduction_bottom_at": "Γ", "least_direct_gap_eV": 3.32, "band_gap_with_spin_orbit_eV": 3.23, "least_direct_gap_with_spin_orbit_eV": 3.23}, "ground_state": {"method": "r²SCAN+rVV10", "program": "dft", "energy_above_hull_meV_per_atom": 0, "band_gap_eV": 2.61, "band_gap_with_spin_orbit_eV": 2.52, "magnetic_order": "none"}, "run_times": {"this_property": ["HSE06 single point with band energies (12 atoms, 3×3×3 k-mesh, bands at 3 k-points): 30 s on 16 vCPUs (Intel Xeon).", "HSE06 single point (12 atoms, 16 k-points): 6 s on 16 vCPUs (AMD EPYC).", "HSE06+SOC single point (12 atoms, 16 k-points): 78 s on 16 vCPUs (Intel Xeon).", "Together these used 30 vCPU-minutes."]}}